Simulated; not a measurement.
{"material": "WSeS on In₂Se₃-oct", "family": "stacked monolayers of unlike semiconductors", "design": {"first": "In2Se3-oct", "second": "WSeS"}, "what": "The band offsets of one monolayer on another. The barrier for an electron is the second sheet's conduction edge less the first's, and for a hole the first's valence edge less the second's. Where a sheet's two faces are of different elements, the one named last faces the other sheet. A polar sheet's free structure may be given either way up. No sheet's stability was tested. Structures are Cartesian, in Å.", "method": "Each free sheet is relaxed in r²SCAN+rVV10 within its structure type, after a rough relaxation in PBEsol. Its band edges against the vacuum are HSE06's, with r²SCAN's shift by spin–orbit coupling. A slightly strained common cell, relaxed in r²SCAN+rVV10, adds the dipole that joining makes. It stands for a twisted or incommensurate stack, on which the spacing and binding depend. The sheets' mixing of states and screening of each other are left out, as are excitons, and an alloy is one ordered cell. All is in VASP, without spin polarisation.", "check_against_measurements": {"summary": "No barrier for electrons was scored against a measurement in this family. Five between dichalcogenides of Mo, W or Pt were missed by 0.07 eV on average (Baranowski 2017, Li 2021, Catanzaro 2023, Zhao 2024, Zhang 2025). The one that was found for another sheet, from MoS₂ into BN, is converted from two measurements for holes that disagree (Xing 2020, Huberich 2026), and the calculation is 1.3 eV under their mean. The barrier for holes failed its check, mostly through doubtful measurements that it missed by up to 2.8 eV, as from WSe₂ into SnS₂ (Zribi 2019). It was 0.4 to 0.5 eV too small into BN from three dichalcogenides (Ulstrup 2019, Sushko 2020, Magorrian 2022), and 0.4 too large from MoSe₂ into PbI₂ (Xiao 2020). From WS₂ into GaS it is 0.97 eV, against 0.58 for stoichiometric GaS and 0.92 for a sulphur-poor film (Lu 2021). The least change below is a guess from those misses. No binding energy was checked.", "properties": {"barrier for electrons": {"bar": "unchecked", "least_change_taken_as_resolved": "0.6 eV"}}, "failed": {"barrier for holes": "an error in a change of 1.12 eV, against a bar of 0.35 and 1.07 for predicting no change, mostly through three doubtful measurements among nine"}}, "first": {"name": "In2Se3-oct", "formula": "In2Se3", "structure_type": "the polar α form, whose octahedral In is nearer the other sheet for oct, and whose tetrahedral In for tet", "edges_against_the_facing_vacuum_eV": {"r2SCAN": {"valence": -6.705, "conduction": -5.499}, "HSE06": {"valence": -6.989, "conduction": -5.432}, "HSE06_with_spin_orbit_shift": {"valence": -6.934, "conduction": -5.43}}, "edges_in_this_cell's_zone": ["Γ", "Γ"], "gap_eV": 1.504, "least_direct_gap_eV": 1.504, "vacuum_rise_from_far_to_facing_side_eV": 1.433, "before_relaxing": {"symbols": ["Se", "In", "Se", "In", "Se"], "cell": [[4.0348, 0.0, 0.0], [-2.0174, 3.494239, 0.0], [0.0, 0.0, 20.217328]], "positions": [[0.0, 0.0, 7.0], [0.0, 2.329493, 8.199109], [0.0, 2.329493, 10.819109], [2.0174, 1.164746, 12.018218], [0.0, 0.0, 13.217328]]}, "relaxed": {"symbols": ["Se", "In", "Se", "In", "Se"], "cell": [[4.032916, 0.0, 0.0], [-2.016458, 3.492607, 0.0], [0.0, 0.0, 20.744168]], "positions": [[0.0, 0.0, 7.0], [-0.0, 2.328405, 8.237844], [-0.0, 2.328405, 10.748834], [2.016458, 1.164202, 12.42927], [0.0, 0.0, 13.744168]]}}, "second": {"name": "WSeS", "formula": "WSeS", "structure_type": "trigonal prisms, like MoS₂", "edges_against_the_facing_vacuum_eV": {"r2SCAN": {"valence": -5.966, "conduction": -4.127}, "HSE06": {"valence": -6.168, "conduction": -3.981}, "HSE06_with_spin_orbit_shift": {"valence": -5.938, "conduction": -4.034}}, "edges_in_this_cell's_zone": ["K", "K"], "gap_eV": 1.904, "least_direct_gap_eV": 1.904, "vacuum_rise_from_far_to_facing_side_eV": 0.709, "before_relaxing": {"symbols": ["S", "W", "Se"], "cell": [[3.1702, 0.0, 0.0], [-1.5851, 2.745474, 0.0], [0.0, 0.0, 17.387262]], "positions": [[0.0, 1.830316, 7.0], [0.0, 0.0, 8.583144], [0.0, 1.830316, 10.387262]]}, "relaxed": {"symbols": ["S", "W", "Se"], "cell": [[3.237731, 0.0, 0.0], [-1.618866, 2.803957, 0.0], [0.0, 0.0, 17.230382]], "positions": [[-0.0, 1.869305, 7.0], [-0.0, 0.0, 8.529773], [-0.0, 1.869305, 10.230382]]}}, "alignment": "type II, with electrons in In₂Se₃-oct and holes in WSeS, 0.64 eV apart", "barriers_from_first_into_second_eV": {"electron": 1.266, "hole": -0.867}, "stack": {"principal_strains": [[0.0051, 0.0051], [-0.005, -0.005]], "spacing_A": 3.375, "rigid_binding_meV_per_A2": 15.57, "rise_of_second_sheet_by_the_dipole_eV": -0.129, "before_relaxing": {"symbols": ["Se", "In", "Se", "In", "Se", "Se", "In", "Se", "In", "Se", "Se", "In", "Se", "In", "Se", "Se", "In", "Se", "In", "Se", "Se", "In", "Se", "In", "Se", "Se", "In", "Se", "In", "Se", "Se", "In", "Se", "In", "Se", "Se", "In", "Se", "In", "Se", "Se", "In", "Se", "In", "Se", "Se", "In", "Se", "In", "Se", "Se", "In", "Se", "In", "Se", "Se", "In", "Se", "In", "Se", "S", "W", "Se", "S", "W", "Se", "S", "W", "Se", "S", "W", "Se", "S", "W", "Se", "S", "W", "Se", "S", "W", "Se", "S", "W", "Se", "S", "W", "Se", "S", "W", "Se", "S", "W", "Se", "S", "W", "Se", "S", "W", "Se", "S", "W", "Se", "S", "W", "Se", "S", "W", "Se", "S", "W", "Se", "S", "W", "Se", "S", "W", "Se"], "cell": [[14.041865, 0.0, 0.0], [7.020933, 12.160614, 0.0], [0.0, 0.0, 27.31355]], "positions": [[3.510467, 6.080307, 7.0], [5.850778, 6.080307, 8.237844], [5.850778, 6.080307, 10.748834], [4.680622, 4.053538, 12.42927], [3.510467, 6.080307, 13.744168], [7.020933, 8.107076, 7.0], [9.361244, 8.107076, 8.237844], [9.361244, 8.107076, 10.748834], [8.191088, 6.080307, 12.42927], [7.020933, 8.107076, 13.744168], [10.5314, 10.133845, 7.0], [12.871711, 10.133845, 8.237844], [12.871711, 10.133845, 10.748834], [11.701554, 8.107076, 12.42927], [10.5314, 10.133845, 13.744168], [0.0, 0.0, 7.0], [2.340311, 0.0, 8.237844], [2.340311, 0.0, 10.748834], [8.191088, 10.133845, 12.42927], [0.0, 0.0, 13.744168], [3.510466, 2.026769, 7.0], [5.850778, 2.026769, 8.237844], [5.850778, 2.026769, 10.748834], [4.680621, 0.0, 12.42927], [3.510466, 2.026769, 13.744168], [7.020933, 4.053538, 7.0], [9.361244, 4.053538, 8.237844], [9.361244, 4.053538, 10.748834], [8.191088, 2.026769, 12.42927], [7.020933, 4.053538, 13.744168], [10.531399, 6.080307, 7.0], [12.87171, 6.080307, 8.237844], [12.87171, 6.080307, 10.748834], [11.701554, 4.053538, 12.42927], [10.531399, 6.080307, 13.744168], [14.041866, 8.107076, 7.0], [16.382177, 8.107076, 8.237844], [16.382177, 8.107076, 10.748834], [15.212021, 6.080307, 12.42927], [14.041866, 8.107076, 13.744168], [17.552332, 10.133845, 7.0], [5.850778, 10.133845, 8.237844], [5.850778, 10.133845, 10.748834], [4.680622, 8.107076, 12.42927], [17.552332, 10.133845, 13.744168], [7.020933, 0.0, 7.0], [9.361244, 0.0, 8.237844], [9.361244, 0.0, 10.748834], [15.212021, 10.133845, 12.42927], [7.020933, 0.0, 13.744168], [10.531399, 2.026769, 7.0], [12.87171, 2.026769, 8.237844], [12.87171, 2.026769, 10.748834], [11.701554, 0.0, 12.42927], [10.531399, 2.026769, 13.744168], [14.041865, 4.053538, 7.0], [2.340311, 4.053538, 8.237844], [2.340311, 4.053538, 10.748834], [1.170155, 2.026769, 12.42927], [14.041865, 4.053538, 13.744168], [14.721388, 5.076915, 17.083168], [16.569002, 5.290259, 18.612941], [14.721388, 5.076915, 20.31355], [12.134728, 3.156818, 17.083168], [13.982343, 3.370162, 18.612941], [12.134728, 3.156818, 20.31355], [9.548069, 1.236721, 17.083168], [11.395683, 1.450065, 18.612941], [9.548069, 1.236721, 20.31355], [16.938525, 10.197173, 17.083168], [18.786139, 10.410517, 18.612941], [16.938525, 10.197173, 20.31355], [14.351865, 8.277076, 17.083168], [16.199479, 8.49042, 18.612941], [14.351865, 8.277076, 20.31355], [11.765206, 6.356979, 17.083168], [13.61282, 6.570323, 18.612941], [11.765206, 6.356979, 20.31355], [9.178546, 4.436882, 17.083168], [11.02616, 4.650226, 18.612941], [9.178546, 4.436882, 20.31355], [6.591887, 2.516785, 17.083168], [8.439501, 2.730129, 18.612941], [6.591887, 2.516785, 20.31355], [4.005227, 0.596688, 17.083168], [5.852842, 0.810032, 18.612941], [4.005227, 0.596688, 20.31355], [13.982343, 11.477238, 17.083168], [15.829957, 11.690582, 18.612941], [13.982343, 11.477238, 20.31355], [11.395683, 9.557141, 17.083168], [13.243297, 9.770485, 18.612941], [11.395683, 9.557141, 20.31355], [8.809024, 7.637044, 17.083168], [10.656638, 7.850388, 18.612941], [8.809024, 7.637044, 20.31355], [6.222364, 5.716947, 17.083168], [8.069978, 5.930291, 18.612941], [6.222364, 5.716947, 20.31355], [3.635705, 3.79685, 17.083168], [5.483319, 4.010194, 18.612941], [3.635705, 3.79685, 20.31355], [15.09091, 1.876753, 17.083168], [2.896659, 2.090097, 18.612941], [15.09091, 1.876753, 20.31355], [19.525184, 12.11727, 17.083168], [0.31, 0.17, 18.612941], [19.525184, 12.11727, 20.31355], [8.439501, 10.837206, 17.083168], [10.287115, 11.050549, 18.612941], [8.439501, 10.837206, 20.31355], [5.852842, 8.917109, 17.083168], [7.700456, 9.130452, 18.612941], [5.852842, 8.917109, 20.31355], [17.308047, 6.997012, 17.083168], [5.113796, 7.210355, 18.612941], [17.308047, 6.997012, 20.31355]]}, "relaxed": {"symbols": ["Se", "In", "Se", "In", "Se", "Se", "In", "Se", "In", "Se", "Se", "In", "Se", "In", "Se", "Se", "In", "Se", "In", "Se", "Se", "In", "Se", "In", "Se", "Se", "In", "Se", "In", "Se", "Se", "In", "Se", "In", "Se", "Se", "In", "Se", "In", "Se", "Se", "In", "Se", "In", "Se", "Se", "In", "Se", "In", "Se", "Se", "In", "Se", "In", "Se", "Se", "In", "Se", "In", "Se", "S", "W", "Se", "S", "W", "Se", "S", "W", "Se", "S", "W", "Se", "S", "W", "Se", "S", "W", "Se", "S", "W", "Se", "S", "W", "Se", "S", "W", "Se", "S", "W", "Se", "S", "W", "Se", "S", "W", "Se", "S", "W", "Se", "S", "W", "Se", "S", "W", "Se", "S", "W", "Se", "S", "W", "Se", "S", "W", "Se", "S", "W", "Se"], "cell": [[14.041865, 0.0, 0.0], [7.020933, 12.160614, 0.0], [0.0, 0.0, 27.362715]], "positions": [[3.510512, 6.080115, 7.00102], [5.850892, 6.080511, 8.231239], [5.851315, 6.080123, 10.745922], [4.682102, 4.05046, 12.424758], [3.512178, 6.071113, 13.72779], [7.021322, 8.10684, 7.002297], [9.361609, 8.10723, 8.231176], [9.361415, 8.107173, 10.745684], [8.189766, 6.079767, 12.426042], [7.022504, 8.103916, 13.736305], [10.531439, 10.133962, 7.002183], [12.871504, 10.134138, 8.231276], [12.871219, 10.134581, 10.74588], [11.695487, 8.106892, 12.420444], [10.524992, 10.138731, 13.728988], [0.000252, -0.000162, 7.0], [2.340279, 0.000468, 8.230684], [2.340708, 0.000997, 10.744583], [8.189205, 10.13447, 12.424188], [0.002649, 0.000361, 13.736423], [3.510344, 2.027007, 7.001689], [5.85, 2.027322, 8.230986], [5.850045, 2.028495, 10.745399], [4.675945, 0.003971, 12.421728], [3.50942, 2.028122, 13.736761], [7.020944, 4.053676, 7.002461], [9.361217, 4.053054, 8.231224], [9.36066, 4.052666, 10.745732], [8.192731, 2.032237, 12.423034], [7.022946, 4.054951, 13.738771], [10.531193, 6.080044, 7.001011], [12.871579, 6.079447, 8.231174], [12.870838, 6.079069, 10.745582], [11.701551, 4.053005, 12.424199], [10.525058, 6.080294, 13.734193], [14.041673, 8.106896, 7.002829], [16.382304, 8.106924, 8.231356], [16.382183, 8.106489, 10.74598], [15.211506, 6.073998, 12.41988], [14.036358, 8.104915, 13.714785], [17.55272, 10.133621, 7.002567], [5.851695, 10.133976, 8.230974], [5.852491, 10.133087, 10.745093], [4.68547, 8.104402, 12.421148], [17.560589, 10.131823, 13.719004], [7.020962, 0.000322, 7.001186], [9.36152, -9.2e-05, 8.231264], [9.3623, 1.5e-05, 10.745775], [15.213256, 10.135397, 12.416878], [7.023217, 0.009008, 13.720988], [10.531401, 2.026577, 7.002193], [12.871944, 2.026135, 8.230755], [12.871451, 2.026053, 10.744714], [11.706141, 0.003245, 12.422325], [10.536011, 2.030453, 13.733117], [14.041595, 4.053188, 7.001822], [2.339735, 4.053214, 8.230874], [2.339153, 4.052929, 10.744968], [15.21232, 2.025799, 12.424641], [14.038491, 4.048664, 13.732616], [14.723812, 5.086315, 17.107026], [16.5703, 5.292574, 18.640186], [14.723243, 5.072881, 20.34822], [12.136553, 3.158725, 17.09642], [13.98419, 3.371126, 18.63284], [12.136503, 3.157411, 20.341169], [9.541173, 1.228865, 17.107185], [11.39407, 1.451655, 18.635441], [9.548765, 1.241836, 20.3481], [16.92975, 10.196769, 17.122268], [18.783823, 10.413118, 18.642182], [16.941725, 10.199406, 20.358281], [14.356184, 8.280959, 17.129937], [16.200058, 8.492198, 18.657718], [14.351186, 8.274364, 20.362715], [11.773048, 6.362281, 17.106409], [13.614164, 6.571239, 18.649366], [11.762124, 6.354742, 20.347448], [9.180767, 4.43408, 17.094259], [11.027438, 4.650825, 18.633757], [9.178897, 4.436561, 20.339954], [6.589933, 2.511719, 17.100048], [8.437844, 2.729873, 18.634162], [6.590978, 2.519184, 20.342996], [4.010898, 0.590826, 17.0996], [5.852923, 0.808115, 18.641519], [4.002955, 0.597321, 20.342694], [13.982755, 11.46777, 17.122486], [15.827406, 11.689993, 18.652811], [13.979409, 11.480089, 20.358414], [11.405217, 9.553293, 17.112996], [13.24391, 9.768796, 18.657415], [11.390193, 9.55588, 20.352174], [8.811266, 7.635129, 17.096279], [10.656715, 7.849196, 18.640021], [8.806041, 7.635425, 20.341644], [6.218765, 5.719582, 17.096549], [8.069485, 5.928858, 18.630965], [6.223542, 5.715121, 20.342055], [3.633649, 3.800516, 17.096845], [5.481901, 4.010581, 18.632395], [3.63576, 3.794416, 20.341033], [15.091456, 1.875825, 17.091291], [2.897445, 2.089244, 18.629973], [15.092051, 1.875583, 20.337863], [19.517727, 12.118157, 17.09897], [0.309365, 0.169314, 18.630335], [19.527274, 12.120586, 20.342864], [8.442062, 10.834651, 17.094481], [10.288029, 11.04827, 18.636927], [8.438518, 10.836837, 20.340313], [5.84671, 8.92277, 17.1029], [7.700635, 9.12999, 18.631911], [5.855826, 8.91888, 20.344524], [17.30502, 7.007542, 17.114671], [5.114734, 7.212499, 18.63957], [17.312629, 6.994246, 20.352469]]}}, "run_times": ["r²SCAN+rVV10 relaxation of a free sheet in VASP, on 8×8 k-points (5 atoms): 721 s on 16 vCPUs (AMD EPYC).", "r²SCAN and HSE06 bands of a free sheet in VASP, on 12×12 k-points (5 atoms): 525 s on 16 vCPUs (Intel Xeon).", "r²SCAN bands of a free sheet with spin–orbit coupling in VASP, on 24×24 k-points (5 atoms): 746 s on 16 vCPUs (AMD EPYC).", "r²SCAN+rVV10 relaxation of a free sheet in VASP, on 10×10 k-points (3 atoms): 328 s on 16 vCPUs (Intel Xeon).", "r²SCAN and HSE06 bands of a free sheet in VASP, on 18×18 k-points (3 atoms): 591 s on 16 vCPUs (AMD EPYC).", "r²SCAN bands of a free sheet with spin–orbit coupling in VASP, on 36×36 k-points (3 atoms): 524 s on 16 vCPUs (AMD EPYC).", "r²SCAN+rVV10 search for the stack's spacing in VASP, on 2×2 k-points (117 atoms): 4,498 s on 60 vCPUs (AMD EPYC).", "r²SCAN+rVV10 relaxation of the stack in VASP, on 2×2 k-points (117 atoms): 4,341 s on 60 vCPUs (AMD EPYC).", "r²SCAN+rVV10 energy and dipole of the stack in VASP, on 2×2 k-points (117 atoms): 7,004 s on 60 vCPUs (AMD EPYC).", "r²SCAN+rVV10 energy and dipole of the stack's lower sheet in VASP, on 2×2 k-points (60 atoms): 1,513 s on 60 vCPUs (AMD EPYC).", "r²SCAN+rVV10 energy and dipole of the stack's upper sheet in VASP, on 2×2 k-points (57 atoms): 1,233 s on 60 vCPUs (AMD EPYC)."]}